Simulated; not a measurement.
{"formula": "SrAu2SnS4", "space_group": "I222", "property": "Seebeck coefficient against doping and temperature", "of": {"carriers": "holes"}, "method": {"name": "Boltzmann equation at a constant relaxation time, on HSE06's bands with spin–orbit coupling, as our own script fitted them to its levels and r²SCAN's", "program": "The DFT code and BoltzTraP2 26.3.1", "known_error": "In our only tests with gaps over 1 eV in r²SCAN, on three oxides and TiCoSb, whose gaps reach 2.2 eV, it fell short of all 14 measured coefficients, typically by a third."}, "notes": ["BoltzTraP2 interpolated the bands from 153 k-points that symmetry leaves distinct, and misses further points near the edges by about 1 meV.", "Each mass is that of one parabolic band with as many holes and the same conductivity or Seebeck coefficient.", "The values without an axis are for grains of all orientations side by side.", "While one sign of carrier conducts, the coefficient depends on how the relaxation time changes with energy, and not on its length. The second set of values has scattering in proportion to the density of states, which in doped crystals missed measurements by more, nearly always falling short, and sometimes had the wrong sign.", "The highest power factor is sought among the dopings of 10¹⁷ to 10²¹ per cm³ that give the coefficient the carriers' own sign, and leave the Fermi level within 0.5 eV of the gap.", "Doping only moves the Fermi level in the static crystal's bands, which is crude at 10²¹ per cm³. Phonon drag and polarons are left out, and whether the crystal can be so doped or so heated isn't calculated."], "caution": "The crystal's structure or ground state is in some doubt; see the notes after the results.", "structure": {"cell": {"a": 6.514, "b": 7.61, "c": 8.038}, "sites": [["Sr", "2a", 0, 0, 0], ["Au", "4h", 0.5, 0.3048, 0], ["Sn", "2d", 0, 0.5, 0], ["S", "8k", 0.212, 0.3086, 0.83]], "relaxed_in": "r²SCAN+rVV10", "starting_structure": "a calculated one, made by putting other elements into a structure from the Materials Project or the Crystallography Open Database and relaxing it with the learned potential PET-OMat"}, "values": {"net_doping_per_cm3": [1e+18, 1e+19, 1e+20, 1e+21], "seebeck_coefficient_microvolt_per_K": {"300 K": [438, 244, 84, 18], "600 K": [524, 328, 145, 35], "900 K": [575, 378, 189, 51]}, "seebeck_coefficient_with_scattering_by_density_of_states_microvolt_per_K": {"300 K": [393, 202, 56, 0], "600 K": [477, 281, 104, 0], "900 K": [525, 328, 141, 3]}, "seebeck_coefficient_by_axis_microvolt_per_K": {"a": {"300 K": [448, 253, 93, 22], "600 K": [539, 342, 159, 43], "900 K": [593, 396, 206, 63]}, "b": {"300 K": [432, 238, 80, 16], "600 K": [518, 321, 139, 33], "900 K": [568, 371, 182, 50]}, "c": {"300 K": [439, 245, 84, 17], "600 K": [524, 328, 145, 32], "900 K": [574, 377, 188, 46]}}, "conductivity_over_relaxation_time_1e18_per_ohm_m_s": {"300 K": [0.048, 0.48, 4.7, 33], "600 K": [0.047, 0.47, 4.5, 32], "900 K": [0.045, 0.45, 4.3, 30]}, "conductivity_over_relaxation_time_by_axis_1e18_per_ohm_m_s": {"a": {"300 K": [0.019, 0.19, 2.1, 21], "600 K": [0.021, 0.21, 2.1, 20], "900 K": [0.021, 0.21, 2.1, 19]}, "b": {"300 K": [0.05, 0.5, 4.6, 28], "600 K": [0.047, 0.46, 4.4, 28], "900 K": [0.043, 0.43, 4.0, 26]}, "c": {"300 K": [0.075, 0.75, 7.5, 51], "600 K": [0.074, 0.74, 7.1, 49], "900 K": [0.07, 0.7, 6.7, 46]}}, "undoped_seebeck_coefficient_microvolt_per_K": {"900 K": -82}, "undoped_seebeck_coefficient_with_scattering_by_density_of_states_microvolt_per_K": {"900 K": -344}, "undoped_seebeck_coefficient_by_axis_microvolt_per_K": {"a": {"900 K": -524}, "b": {"900 K": -124}, "c": {"900 K": 320}}, "undoped_conductivity_over_relaxation_time_1e18_per_ohm_m_s": {"900 K": 0.00035}, "undoped_conductivity_over_relaxation_time_by_axis_1e18_per_ohm_m_s": {"a": {"900 K": 0.00032}, "b": {"900 K": 0.00035}, "c": {"900 K": 0.00038}}, "undoped_carriers_of_each_sign_per_cm3": {"900 K": 3500000000000000.0}, "fermi_level_below_the_valence_band_top_eV": {"300 K": [-0.07, 0.0, 0.11, 0.49], "600 K": [-0.19, -0.07, 0.09, 0.48], "900 K": [-0.33, -0.15, 0.06, 0.46]}, "conductivity_mass_in_electron_masses": {"300 K": [0.58, 0.58, 0.6, 0.85], "600 K": [0.6, 0.6, 0.62, 0.87], "900 K": [0.63, 0.63, 0.65, 0.92]}, "seebeck_mass_in_electron_masses": {"300 K": [0.65, 0.64, 0.63, 0.59], "600 K": [0.63, 0.63, 0.63, 0.58], "900 K": [0.63, 0.63, 0.63, 0.57]}, "highest_power_factor_over_relaxation_time_1e10_W_per_m_K2_s": {"300 K": 3.7, "600 K": 9.6, "900 K": 16}, "doping_at_that_power_factor_per_cm3": {"300 K": 4e+19, "600 K": 1e+20, "900 K": 2e+20}, "seebeck_coefficient_at_that_power_factor_microvolt_per_K": {"300 K": 137, "600 K": 145, "900 K": 150}, "gap_of_these_bands_eV": 1.5}, "ground_state": {"method": "r²SCAN+rVV10", "program": "dft", "energy_above_hull_meV_per_atom": 57, "magnetic_order": "none"}, "notes_on_the_results": {"notes": ["The bands are r²SCAN's, corrected by a fit to HSE06's own levels at 42 k-points. Near the edges the fit misses a point that is left out of it by about 3 meV, on average.", "The bands have a gap of 1.50 eV, against a gap of 1.04 eV in r²SCAN with spin–orbit coupling.", "Within 0.3 eV of their top, the valence bands have maxima at the zone-boundary point k = (0, 0, 1) (one valley). Here k is in the reciprocal axes of the conventional cell. Valleys with a barrier of under 15 meV between them count as one.", "The undoped values hang on the gap, and the coefficient above all on the assumption that electrons and holes have the same relaxation time. At 900 K they hold only for a perfect crystal, since a real one's defects can outnumber so few carriers. At 300 and 600 K the gap is too wide for the sums to give them.", "The remaining notes are on the crystal's structure and ground state.", "At its size, the gap in r²SCAN+rVV10 is typically 20 to 40% too narrow, by our tests, and can be under half the real one."]}, "run_times": {"this_property": ["r²SCAN single point, 2 runs (8 atoms): 9 s (45 k-points) and 17 s (192 k-points) on 4 vCPUs (AMD EPYC).", "r²SCAN single point with band energies, 2 runs (8 atoms, 45 k-points): 8 s (bands at 8 k-points) and 20 s (bands at 51 k-points) on 4 vCPUs (AMD EPYC).", "r²SCAN+SOC single point with band energies, 4 runs (8 atoms, 45 k-points): from 18 s (bands at 24 k-points) to 27 s (bands at 86 k-points) on 16 vCPUs (Intel Xeon), summing to 84 s.", "r²SCAN+SOC single point with band energies, 2 runs (8 atoms, 45 k-points): 29 s (bands at 8 k-points) and 29 s (bands at 5 k-points) on 4 vCPUs (Intel Xeon).", "Gaussian-process model of a hybrid's correction to the bands, 3 runs: 1 s each on 4 vCPUs (Intel Xeon), summing to 3 s.", "HSE06+SOC single point with band energies, 2 runs (8 atoms, 3×3×3 k-mesh, light settings): 2.6 min (bands at 15 k-points) and 4.1 min (bands at 19 k-points) on 16 vCPUs (Intel Xeon).", "BoltzTraP2, band interpolation and Boltzmann transport (8 atoms, 6 bands, 153 irreducible k-points): 4 s on 4 vCPUs (Intel Xeon).", "BoltzTraP2, band interpolation and search for valleys (8 atoms, 6 bands, 153 irreducible k-points): 2 s on 4 vCPUs (Intel Xeon).", "Together these used 2.3 vCPU-hours."]}}